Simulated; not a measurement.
{"formula": "CrSbO5", "space_group": "C2/c", "property": "electronic permittivity and Born charges", "method": {"name": "HSE06 perturbation theory, with the ions held, on the structure from r²SCAN+U (U = 1 eV on Cr), in its magnetic order", "program": "dft", "known_error": "In our tests of HSE06 on 15 magnetic insulators, beside four in which it gave no value or didn't finish, the electronic permittivity was typically 6% from the measured one, and no crystal's mean error was much over 10%, except in two compounds of Eu, whose values were 20 and 51% too high."}, "notes": ["The indices and the reflectance, at normal incidence, hold well below the gap and above the vibrations, and the polarisability is by Clausius and Mossotti's relation. A single permittivity is a mean over directions, and the single index and the reflectance follow from the mean electronic permittivity. The principal indices are listed lowest first, and the birefringence is their spread.", "Tensors have x along a and y in the plane of a and b, and a Born tensor is that of the atom at its site's listed position, with a row for each direction of the field. An element's sites are numbered in the structure's order.", "The structure's stability wasn't tested in HSE06.", "The values leave out spin–orbit coupling.", "The remaining notes are on the crystal's structure and ground state.", "r²SCAN+U can choose the wrong magnetic order, or give one to a crystal that really has none."], "caution": "Some of these results are doubtful; see the notes after them.", "structure": {"cell": {"a": 6.821, "b": 8.603, "c": 7.157, "beta": 112.81}, "sites": [["Cr", "4e", 0, 0.3328, 0.25], ["Sb", "4a", 0, 0, 0], ["O", "4e", 0, 0.9167, 0.25], ["O", "8f", 0.0971, 0.2103, 0.1213], ["O", "8f", 0.1915, 0.4429, 0.421]], "relaxed_in": "r²SCAN+U (U = 1 eV on Cr)", "starting_structure": "a calculated one from the Open Quantum Materials Database"}, "values": {"electronic_permittivity": 4.08, "refractive_index": 2.02, "principal_refractive_indices": [1.904, 2.071, 2.08], "birefringence": 0.176, "reflectance_below_the_gap": 0.114, "electronic_polarisability_Å3_per_formula_unit": 11.7, "electronic_permittivity_tensor": [[3.97, 0, 0.35], [0, 4.29, 0], [0.35, 0, 3.98]], "born_charges_e": [{"site": "Cr", "mean": 4.22, "tensor": [[4.53, 0, 1.52], [0, 4.53, 0], [0.11, 0, 3.6]]}, {"site": "Sb", "mean": 5.99, "tensor": [[5.97, -1.8, -0.44], [-2.28, 5.85, 0.97], [1.46, 0.35, 6.16]]}, {"site": "O1", "mean": -2.02, "tensor": [[-1.73, 0, 0.75], [0, -1.53, 0], [0.35, 0, -2.8]]}, {"site": "O2", "mean": -1.86, "tensor": [[-1.49, 0.91, 0.56], [0.98, -2.52, -1.27], [0.41, -1.08, -1.57]]}, {"site": "O3", "mean": -2.24, "tensor": [[-2.89, -1.37, -1.48], [-1.39, -1.91, -1.25], [-1.37, -0.87, -1.91]]}]}, "ground_state": {"method": "r²SCAN+U", "program": "dft", "energy_above_hull_meV_per_atom": 120, "magnetic_order": "antiferromagnetic"}, "notes_on_the_results": {"notes": ["Where the gap without exact exchange is narrow or closed, as it is here, HSE06's electronic permittivity can be far off.", "The remaining notes are on the crystal's structure and ground state.", "In our tests on oxides of tetravalent or pentavalent Cr, so narrow a gap in r²SCAN with a U was typically a quarter of HSE06's. So it may be several times too narrow, though the only one that we could set against measurement was too wide."]}, "run_times": {"this_property": ["HSE06 single point (28 atoms, 24 k-points, spin-polarised): 10 min on 16 vCPUs (AMD EPYC).", "HSE06 DFPT permittivity and Born charges with their ground state (28 atoms, 24 k-points, further k-points of its own for the field's response, spin-polarised): 10 min on 32 vCPUs (AMD EPYC).", "Together these used 8.3 vCPU-hours."]}}